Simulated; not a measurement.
{"property": "capture of carriers at a defect's level", "host": "α-quartz SiO₂", "formula": "SiO2", "space_group": "P3_221", "defect": "C on a site of O next to an interstitial H", "symbol": "C_O–H_i", "level": "(+1/0)", "series": ["Capture at the levels of C_O–H_i in α-quartz SiO₂", "Capture at the (+1/0) level of C_O in α-quartz SiO₂, alone and with a neighbouring defect", "Capture at the (+1/0) level of H_i in α-quartz SiO₂, alone and with a neighbouring defect"], "method": "Every value is calculated by DFT, and not measured, in our plane-wave PAW DFT code. Each is under its method's name: the screened hybrid HSE06; DD-r²SCAN, which is r²SCAN with a share of 1/ε∞ = 0.417 of unscreened exact exchange; the middle-range hybrid HISS; or plain r²SCAN, whose gap is too narrow. The cell has 144 sites, on r²SCAN's lattice, with one mean-value k-point and smooth cutoffs centred on 510 eV (HSE06 and HISS) and 540 eV (DD-r²SCAN and r²SCAN). Each charge's start came from a search of many sites, shapes and spins in r²SCAN and HSE06, on an earlier build. HSE06 relaxed those starts. To find two states that a downhill path joins, one charge's structure is then given the other charge and relaxed. Each method relaxed both states at those spins, and followed each along the line through the minima, with closed shells kept unpolarised. Lower electronic states were searched for at both minima's structures, and not at the other points. The points take a looser SCF tolerance than the default, which moved a test's energy by under 0.2 meV. Where the carrier leaves its orbital on the defect, the difference of the two curves is extended as a straight line. Levels have Kumagai and Oba's correction (Phys. Rev. B 89, 195205), and count from that method's own band edges. The ions beyond the cell are added, as a second vibration that a point charge displaces, to the relaxation energies, Huang–Rhys factors, light, barriers and cross-sections. Cross-sections follow Alkauskas, Yan and Van de Walle (Phys. Rev. B 90, 075202), on each method's anharmonic curves. All take HSE06's electron–phonon coupling with the bands within 26 meV of the edge, uncorrected for the cell's charge, and a point charge's Sommerfeld factor at HSE06's harmonic mean mass. That analysis is by our own code. There is no spin–orbit coupling, dispersion term, vibrational entropy or narrowing of the gap by vibrations.", "lab_check": {"result": "This kind missed most of the marks that were set before it was compared with measurements. Only its levels passed. The figures are HSE06's, mostly for Si, Ge and GaN, and no gate oxide or silicon nitride was checked.", "levels": "Passed in HSE06 and DD-r²SCAN, and missed in the other two. 55 of 57 were found, and missed by 0.13 eV on average (10% of the gap), and by up to 0.67. DD-r²SCAN's missed by 0.13, HISS's by 0.18 and r²SCAN's by 0.28. Differences within a host missed by 0.14 eV, which is 90% of their mean size, though those over 0.2 eV had the right sign in 93% of pairs. The only three in oxides (Ga₂O₃ and ZnO) were all about 0.4 eV too shallow (34 to 71% of their depth). HSE06's gaps of GaN and AlN are 8% too narrow, and the other hybrids' 5 to 16% too wide. Oxides' gaps may be further off.", "relaxation_energies": "Missed. 20 were too large by 0.17 eV on average (53% of the measured mean), as an offset and not a factor, and the other hybrids' were larger still. In GaN about 0.07 eV of that comes from how the measured ones are defined. Changes within a host were good to 28%, and those over 0.1 eV had the right sign in 96% of pairs. Ten phonon energies were 37% too low, largely as they leave out the ions beyond the cell.", "light": "Missed. All 16 energies were too low, by 0.45 eV on average (17%; DD-r²SCAN's missed by 12% and HISS's by 11%) and by up to 1.3 in ZnO, though changes over 0.2 eV within a host all had the right sign. Ten widths in GaN were within 11% on average, but their order was unreliable.", "cross_sections": "Missed badly. 30 of 44 got a value. The 16 that release under three times their relaxation energy were off by a median factor of 10, and by up to 10⁵. The other 14 were off by a median factor of about 6,000, and by up to 10¹⁰ or more, nearly all too low, as were all 7 at attractive centres.", "barriers": "Missed. The cross-sections' own had a value for only 11, which missed by 0.02 eV on average, or as much as their size. Of the 16 classical barriers on the curves, 8 were under 0.1 eV, and the rest were 0.12 to 2.3 eV. So a high barrier or a small cross-section here doesn't show that the real capture is slow."}, "known_error": "A random sample, of 69 levels of 25 defects, was repeated in HSE06 in a cell about twice as large, at one k-point. In gaps over 2 eV the levels moved by 0.3% of the gap on average, the relaxation energies by 1.5% of their mean and the barriers by 5% of theirs. In narrower gaps those were 1.3%, 7% and 27%, the last mostly in a few cases. Cross-sections typically moved under twofold, but at worst by over 10⁵ (in Ge). By the later, fuller set of those repeats, about one in nine distances between the minima, and one in seven Huang–Rhys factors, moved by 10% or more. Searching 26 crossings in all coordinates changed their barriers by about 20% of their mean, and lowered 5 by over 0.1 eV. In a small cell, VASP's HSE06 repeated 172 sums of the two relaxation energies to 0.3% of their mean in the wider gaps, and to 0.5% in the narrower. In one more it ended in another electronic state, and was 55% higher. A barrier that rests on an extended curve is rough. Searching 61 defects again, with three times the random moves, found a lower state at 7 of their 183 stable charges (4%).", "definitions": "Q is the mass-weighted distance along the straight line from the higher charge's minimum (x = 0) to the lower's (x = 1). A charge's relaxation energy is its energy at the other's structure above its own minimum. Its phonon energy is from the cell's curvature along Q about that minimum, and its Huang–Rhys factor counts the phonons in its relaxation. A barrier on the curves is the least classical energy at which the two states meet, with the carrier at its band's edge. Tunnelling or a crossing off the line can make a real activation energy far lower, and a repulsive centre's field adds to it. Marcus's is (released − λ)²/4λ, for the mean relaxation energy λ, where the two are within twofold. A capture is inverted if it releases more than the final charge's relaxation energy. Light's energies are vertical ones, between the level and that band's edge. They're given where they lie in the gap and both charges keep the carrier on the defect, and don't show that it glows. A width is at half height, for a Gaussian. It takes one vibration along the line for all those in the cell, and so is narrower than they would give wherever soft and stiff ones both take part. A cross-section is for direct capture by many phonons alone, into one final structure, and is the coefficient over √(3kT/m), with the density-of-states mass. It leaves out capture through excited or hydrogen-like states, other vibrations, Auger capture and light, so a real one can be far larger. The carrier is taken to be in its band, though many oxides trap holes by themselves. A host's atom between the sites, with an empty site beside it, has sometimes just swung aside by about 1 Å, with its bonds whole. A small v is a vacancy.", "notes_with_values_in_HSE06_unless_they_name_another_method": ["Some of these results are doubtful; see the notes after them."], "band_gap_eV": {"HSE06": 7.82, "DD-r²SCAN": 10.58, "HISS": 8.97, "r²SCAN": 6.61}, "level_above_valence_band_eV": {"HSE06": 1.6, "DD-r²SCAN": 3.07, "HISS": 2.2, "r²SCAN": 0.76}, "distance_between_the_minima_u½Å": {"HSE06": 1.78, "DD-r²SCAN": 1.8, "HISS": 1.79, "r²SCAN": 1.77}, "longest_move_of_an_atom_Å": {"HSE06": 0.15, "DD-r²SCAN": 0.15, "HISS": 0.15, "r²SCAN": 0.15}, "part_of_each_relaxation_energy_from_ions_beyond_the_cell_eV": 0.33, "states": [{"charge": 1, "net_spin_μB": 0, "structure_in_HSE06": "One C lies on a 2-fold site of O, with 1 H at 1.09 Å and 2 Si at 1.88 Å. One H lies between the sites, with 1 C at 1.09 Å, 3 O at 2.31 to 2.74 Å and 2 Si at 2.53 to 2.54 Å. Those two atoms are 1.09 Å apart.", "relaxation_energy_eV": {"HSE06": 1.04, "DD-r²SCAN": 1.18, "HISS": 1.16, "r²SCAN": 0.89}, "phonon_energy_meV": {"HSE06": 43, "DD-r²SCAN": 46, "HISS": 46, "r²SCAN": 39}, "Huang_Rhys_factor": {"HSE06": 19.0, "DD-r²SCAN": 21.0, "HISS": 21.0, "r²SCAN": 17.0}}, {"charge": 0, "net_spin_μB": 1, "structure_in_HSE06": "One C lies on a 2-fold site of O, with 1 H at 1.08 Å and 2 Si at 1.80 Å. One H lies between the sites, with 1 C at 1.08 Å, 4 O at 2.39 to 2.79 Å and 3 Si at 2.44 to 2.81 Å. Those two atoms are 1.08 Å apart.", "relaxation_energy_eV": {"HSE06": 1.13, "DD-r²SCAN": 1.23, "HISS": 1.22, "r²SCAN": 1.01}, "phonon_energy_meV": {"HSE06": 47, "DD-r²SCAN": 50, "HISS": 50, "r²SCAN": 44}, "Huang_Rhys_factor": {"HSE06": 20.0, "DD-r²SCAN": 21.0, "HISS": 20.0, "r²SCAN": 18.0}}], "electron_capture": {"reaction": "C_O–H_i(+1) + e⁻ → C_O–H_i(0)", "centre": "attractive", "energy_released_eV": {"HSE06": 6.22, "DD-r²SCAN": 7.51, "HISS": 6.78, "r²SCAN": 5.85}, "barrier_on_the_curves_eV": {"HSE06": "over 2.5", "DD-r²SCAN": "over 2.5", "HISS": "over 2.5", "r²SCAN": "over 2.5"}, "Marcus's_barrier_eV": {"HSE06": "over 2.5", "DD-r²SCAN": "over 2.5", "HISS": "over 2.5", "r²SCAN": "over 2.5"}, "emitted_light_eV": {"HSE06": 5.09, "DD-r²SCAN": 6.28, "HISS": 5.56, "r²SCAN": 4.84}, "its_width_at_0_K_eV": {"HSE06": 0.66, "DD-r²SCAN": 0.68, "HISS": 0.68, "r²SCAN": 0.63}, "absorbed_light_that_frees_the_carrier_eV": {"HSE06": 7.26, "DD-r²SCAN": 8.69, "HISS": 7.94}, "doubts_on_the_cross_section": "In HSE06 the capture releases over three times its relaxation energy, where one vibration gives far too little, and other routes usually take over. An attractive centre often captures much faster through its hydrogen-like states.", "direct_multiphonon_cross_section_at_300_K_cm²": {"HSE06": "under 1e-24", "DD-r²SCAN": "under 1e-24", "HISS": "under 1e-24", "r²SCAN": "under 1e-24"}, "in_HSE06": {"coupling_eV_per_u½Å": 0.012, "coupling_taken_at": "C_O–H_i(0)", "Sommerfeld_factor_at_300_K": 25.0}}, "hole_capture": {"reaction": "C_O–H_i(0) + h⁺ → C_O–H_i(+1)", "centre": "neutral", "energy_released_eV": {"HSE06": 1.6, "DD-r²SCAN": 3.07, "HISS": 2.2, "r²SCAN": 0.76}, "barrier_on_the_curves_eV": {"HSE06": 0.09, "r²SCAN": 0.01}, "Marcus's_barrier_eV": {"HSE06": 0.06, "DD-r²SCAN": 0.72, "HISS": 0.21, "r²SCAN": 0.01}, "emitted_light_eV": {"HSE06": 0.56, "DD-r²SCAN": 1.89, "HISS": 1.04}, "its_width_at_0_K_eV": {"DD-r²SCAN": 0.67, "HISS": 0.66}, "absorbed_light_that_frees_the_carrier_eV": {"HSE06": 2.73, "DD-r²SCAN": 4.3, "HISS": 3.41, "r²SCAN": 1.77}, "direct_multiphonon_cross_section_at_300_K_cm²": {"HSE06": 3e-17, "DD-r²SCAN": 3.2e-22, "HISS": 1.6e-18, "r²SCAN": 1.4e-16}, "its_range_among_the_hybrids_in_decades": 5.0, "in_HSE06": {"coupling_eV_per_u½Å": 0.0033, "coupling_taken_at": "C_O–H_i(+1)", "Sommerfeld_factor_at_300_K": 1.0, "coefficient_at_300_K_cm³_per_s": 1.7e-10, "cross_section_cm²": {"150 K": 3.6e-17, "450 K": 3e-17}, "its_activation_energy_near_300_K_eV": 0.0}}, "agreement_between_methods": {"the_level_lies": {"in the gap's lower half": "HSE06, DD-r²SCAN, HISS and r²SCAN"}, "the_lower_barrier_on_the_curves_is": {"the hole's": "HSE06, DD-r²SCAN, HISS and r²SCAN"}, "the_electron's_capture_is": {"inverted": "HSE06, DD-r²SCAN, HISS and r²SCAN"}, "the_hole's_capture_is": {"inverted": "HSE06, DD-r²SCAN and HISS", "not inverted": "r²SCAN"}, "range_of_λ_among_the_hybrids_as_percent_of_its_mean": 10}, "atoms_in_HSE06": {"orbital_that_takes_the_carrier": "By Löwdin's projections at x = 0.5 and one k-point, which can make like atoms differ, it has 80% on C1 (mostly p), and 0% on the half of the atoms that is furthest from the defect.", "bonds_and_near_distances_that_change_most_Å_from_+1_to_0": ["Si2–C1 1.883 → 1.803", "Si1–C1 1.882 → 1.804", "Si1–O2 1.590 → 1.620", "O3–Si2 1.591 → 1.619", "Si3–O1 1.631 → 1.603", "Si1–O4 1.587 → 1.614"], "columns": "atom | place at x = 0, in Å from the defect's middle | move to x = 1, in Å | moments at x = 0 and 1, in μB | Bader charges likewise", "nearest_atoms": ["C1 | -0.19 -0.48 0.17 | 0.02 -0.04 -0.03 | 0.00 0.67 | -1.02 -1.55", "H1 | 0.19 0.48 -0.17 | -0.06 0.00 0.04 | 0.00 0.04 | 0.18 0.08", "Si1 | 0.94 -1.34 1.42 | -0.03 0.04 -0.04 | 0.00 0.08 | 3.28 3.26", "Si2 | -1.85 -0.97 -0.56 | 0.08 -0.02 0.02 | 0.00 0.08 | 3.28 3.26", "O1 | 0.95 -0.20 2.54 | 0.07 -0.06 0.08 | 0.00 0.02 | -1.64 -1.68", "O2 | 2.28 -1.56 0.61 | 0.08 0.01 0.11 | 0.00 0.02 | -1.65 -1.67", "O3 | -1.51 -2.09 -1.65 | -0.14 -0.04 -0.05 | 0.00 0.02 | -1.65 -1.67", "O4 | 0.29 -2.69 1.94 | 0.02 0.00 0.00 | 0.00 0.00 | -1.67 -1.68", "Si3 | 1.84 1.02 3.15 | 0.02 -0.04 0.01 | 0.00 0.00 | 3.35 3.35"]}, "curves_in_HSE06": {"columns": "x | Q in u½Å | the cell's energy in eV above its own minimum, of C_O–H_i(+1) | of C_O–H_i(0). Brackets mark a point that the curve leaves out, as one charge's electrons are changing their state there or before it, and a dash one that wasn't obtained.", "points": ["-1.96 | -3.49 | 2.601 | 6.322", "-1.43 | -2.56 | 1.399 | 4.374", "-0.93 | -1.67 | 0.597 | 2.828", "-0.45 | -0.80 | 0.138 | 1.624", "0.00 | 0.00 | 0.000 | 0.795", "0.25 | 0.45 | 0.044 | 0.454", "0.50 | 0.89 | 0.176 | 0.205", "0.75 | 1.34 | 0.398 | 0.052", "1.00 | 1.78 | 0.710 | 0.000", "1.41 | 2.52 | 1.422 | 0.146", "1.83 | 3.27 | 2.386 | 0.608", "2.25 | 4.02 | 3.573 | 1.406", "2.69 | 4.80 | (5.015) | 2.604"]}, "host_crystal": {"primitive_cell_Å": ["4.9192 0.0000 0.0000", "-2.4596 4.2602 0.0000", "0.0000 0.0000 5.4160"], "supercell_matrix": [[-2, 1, 0], [-2, -3, 0], [2, 1, 2]], "nearest_image_Å": 13, "means_over_directions_in_r²SCAN": {"optical_permittivity": 2.4, "static_permittivity": 4.5, "mean_longitudinal_optical_phonon_meV": 124}, "masses_of_one_band_and_valley_in_HSE06": {"electron": {"density_of_states": 0.49, "harmonic_mean": 0.49}, "hole": {"density_of_states": 4.2, "harmonic_mean": 3.0}}}, "notes_on_the_results": {"notes_with_values_in_HSE06_unless_they_name_another_method": ["A level that involves a strongly relaxed state can depend on the cell. "]}, "run_times": ["HSE06 relaxation and search for lower electronic states in our DFT code, 3 runs (145 atoms): 20 to 23 s each on one H100.", "HSE06 in our DFT code: both charges' relaxations, the points of both curves, and the searches for lower electronic states (145 atoms): 138 s on one H100.", "HSE06 relaxation of the perfect supercell, and band edges in the primitive cell, in our DFT code (144 atoms): 15 s on one H200.", "HSE06 electron–phonon couplings with the band edges in our DFT code (145 atoms): 104 s on one H100.", "DD-r²SCAN in our DFT code: both charges' relaxations, the points of both curves, and the searches for lower electronic states (145 atoms): 182 s on one H100.", "DD-r²SCAN relaxation of the perfect supercell, and band edges in the primitive cell, in our DFT code (144 atoms): 14 s on one H200.", "HISS in our DFT code: both charges' relaxations, the points of both curves, and the searches for lower electronic states (145 atoms): 179 s on one H100.", "HISS relaxation of the perfect supercell, and band edges in the primitive cell, in our DFT code (144 atoms): 24 s on one H200.", "r²SCAN in our DFT code: both charges' relaxations, the points of both curves, and the searches for lower electronic states (145 atoms): 1,004 s on 32 vCPUs (Intel Xeon).", "r²SCAN relaxation of the perfect supercell, and band edges in the primitive cell, in our DFT code (144 atoms): 10 s on 32 vCPUs (AMD EPYC)."]}